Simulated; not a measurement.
{"formula": "Hf2IrPd", "space_group": "Fm-3m", "property": "orbital make-up of the electronic states", "method": {"name": "r²SCAN, with Löwdin's projections of the states", "program": "our DFT code", "known_error": "In our tests on 61 crystals, our DFT code and VASP agreed within 0.05 eV on a centre and 1 point on a share nine times in ten, but another choice of orbitals often changes a share by 10 to 60% of itself, and typically moves a centre by 0.1 eV, or by 0.3 for an early metal's d and 0.7 for a metal's p."}, "notes": ["Our DFT code projects the states on free atoms' orbitals, made orthogonal by Löwdin's method, and our own script averages over energy, so counts and shares are approximate.", "A shell's centre is the mean energy of the middle 80% of its filled states, over all its element's atoms, and its marks are the means around their 10% and 90% points. Its count includes its share of the bonds, so a formally empty shell has one too.", "Energies are from the Fermi level, and states are counted down to −12 eV, or −17 for Hf 5d. A shell may have gaps between its marks, so its centre is a mean and needn't be a level. Weight in a distant band can pull a mark far out, and the centre too.", "Densities of states are of both spins, and are converged to about 5%, except beside narrow peaks and in dips. Those at the Fermi level are averaged over about 0.1 eV, so beside a steep edge they take in its tail.", "The rest of the states lies in shells that aren't named, such as most elements' outer s, or in no orbital, as between the atoms. Most metals' empty p shells aren't projected on, so their neighbours' counts and shares take in part of that weight.", "These states are calculated without spin–orbit coupling, which would split Hf 5d and Ir 5d."], "structure": {"cell": {"a": 6.567}, "sites": [["Hf", "8c", 0.25, 0.25, 0.25], ["Ir", "4a", 0, 0, 0], ["Pd", "4b", 0.5, 0.5, 0.5]], "relaxed_in": "r²SCAN", "starting_structure": "a calculated one from the Materials Project"}, "values": {"filled_shells": {"Hf 5d": {"electrons_per_atom": 2.9, "centre_eV": -3.29, "lower_mark_eV": -5.6, "upper_mark_eV": -0.4}, "Ir 5d": {"electrons_per_atom": 7.9, "centre_eV": -3.66, "lower_mark_eV": -5.2, "upper_mark_eV": -2.1}, "Pd 4d": {"electrons_per_atom": 9.2, "centre_eV": -4.12, "lower_mark_eV": -5.4, "upper_mark_eV": -2.2}}, "states_at_the_fermi_level_per_eV_per_atom": 0.76, "mean_states_per_eV_per_atom_in_ranges_from_the_fermi_level": {"−1.5 to 0 eV": 0.51, "−0.3 to 0 eV": 0.66, "0 to 0.3 eV": 0.84, "0 to 1.5 eV": 1.0}, "shares_at_the_fermi_level_percent": {"Hf 5d": 53, "Ir 5d": 19, "Pd 4d": 10, "the rest": 18}, "states_at_the_fermi_level_per_eV_per_atom_of_its_element": {"Hf 5d": 0.8, "Ir 5d": 0.58, "Pd 4d": 0.29}}, "ground_state": {"method": "r²SCAN", "program": "our DFT code", "energy_above_hull_meV_per_atom": 54, "magnetic_order": "none"}, "notes_on_the_results": {"notes": ["Within 1.5 eV of the Fermi level the density of states, per eV and atom and averaged over about 0.1 eV, is highest (1.53) at the upper end of that range. Within 1.5 eV of the Fermi level it is lowest (0.25) at −1.45 eV.", "The remaining notes are on the crystal's structure and ground state.", "The crystal lies 54 meV per atom above another structure of this formula, one built by analogy with a form of Hf₂CoPd, in space group C2/m."]}, "run_times": {"this_property": ["Our DFT code, r²SCAN single point with density of states (4 atoms, 9×9×9 k-mesh, 17×17×17 k-mesh for the density of states): 18 s on 4 vCPUs (Intel Xeon)."]}}